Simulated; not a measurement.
{"title": "A matched pair for the selective deposition of Ru: Ru(tmm)(CO)₃, with Hthd as the inhibitor, on TiN(100) and on Si₃N₄", "precursor": "Ru(tmm)(CO)₃ [tricarbonyl(trimethylenemethane)ruthenium]", "inhibitor": "Hthd [2,2,6,6-tetramethyl-3,5-heptanedione (enol)]", "co-reactant": "H₂ [hydrogen]", "series": ["Selective deposition: Ru(tmm)(CO)₃ [tricarbonyl(trimethylenemethane)ruthenium], after each inhibitor, on two surfaces. The first is bare TiN(100), and the second is amorphous Si₃N₄ with 4.3 NH₂ and 4.3 NH per nm²"], "method": "Plane-wave PAW DFT, on periodic slabs. Learned potentials quenched any glass and proposed the poses and paths, and r²SCAN+rVV10 refined the lowest, so it gives the structures, bond lengths and charges. The other functionals' energies are single points on those structures, with hybrids only where the slab has a gap. A lower pose or path may exist, and only a few sorts of first reaction were searched. On a layer those were up to three sorts at what is left of the surface, and one attack on the inhibitor.", "known_errors": "Such calculations failed our test of whether they predict a measured selectivity. A kinetic rule, which we fixed beforehand, turned their energies into a call of growth on one surface, on the other, or with no selectivity. It was right for 22 of 50 published cases (44%), where always saying “no selectivity” is right for 25. Of the 25 selective cases it got 6 and had 3 backwards, and it called 9 of the other 25 selective. Where all the functionals agreed it was right for 19 of 38. On 24 further cases it got 11, as does that same guess. This tests the slabs, the energies and that rule together, and says nothing of any one energy's accuracy. The simpler comparisons of rates that are given here weren't tested themselves, and neither they nor the methods' agreement should be read as a forecast of whether or where a film grows. Each surface is one small, ideal patch, which is taken to stay as it is. A rate is that of the most reactive site that was found, however scarce, so a face with few such sites can seem as reactive as one with many. Steps, grain boundaries, dirt, later reactions, the precursor's decomposition in the gas and the growth of nuclei are left out, so a ratio of first steps' rates isn't a film's selectivity. This method's transition states missed our check against measurements: r²SCAN+rVV10 put 18 of 19, mostly of small molecules on silicon and metals, lower against the gas than experiments do, and was off by 0.38 eV on average (76% of their mean size, or 3.7 decades in a rate at 250 °C), and rev-vdW-DF2 by 0.30 eV (59%). A second check judged r²SCAN+rVV10's mean errors by pass marks that we fixed beforehand. Its measurements are mostly of small molecules, and its desorptions mostly of weakly bound ones, near 200 K. The 55 free-energy barriers to desorption from metals were 22% off, mostly too high, which passes, but is no better than guessing one value for all (rev-vdW-DF2 was 30% off, mostly too low, and misses). Without Au and Ag r²SCAN+rVV10's error is 32%, which would miss. The 31 on bare oxides and graphite were 18% off, which passes (rev-vdW-DF2 was 29% off, and misses). The 20 prefactors of desorption were 1.5 decades off, mostly too high, which only just passes, but is no better than guessing one value for all. The 16 free-energy barriers to a first reaction on metals were 26% off, mostly too low, which misses (rev-vdW-DF2 was 26% off, mostly too low, and misses). The 14 free-energy barriers to a layer's decomposition on metals were 51% off, mostly too high, which misses, and is no better than guessing one value for all (rev-vdW-DF2 was 50% off, and misses). The worst was four times too high, in a perfect layer that left its fragments no free site, and 3 more layers gave no value. The 10 chances that a precursor reacts at a collision were 4.2 decades off, too high in 8, which misses, and is no better than guessing one value for all (rev-vdW-DF2 was 4.0 decades off, too high in 8, and misses). About half of those references are our estimates from the dose that saturates a face, whereas the calculation is for its best site. The 12 chances that H₂ or CH₄ reacts at a collision with a metal were 1.6 decades off, too high in 12, which passes (rev-vdW-DF2 was 1.0 decades off, too high in 10, and passes). The 43 full layers' densities were 27% off, which misses. On metals the outcome was right for 42 of 43 molecules that react on heating, and 18 of 27 that leave whole, which misses. Another 5 of its slowest cases hadn't ended. No rate was checked for a precursor of Mo, Ru or Hf, on a native oxide, or for any precursor on a layer. The Si₃N₄ slab isn't in its lowest form. The values here count from the slab as it was prepared, unless they say otherwise.", "definitions": "Energies are electronic ones, in eV, with no zero-point term. A binding energy, a top and a reaction energy count from the surface and the molecule apart, and are negative where they lie lower. A reaction's top is its highest saddle, or what stands in for one, and its products may lie higher still. Its barrier is that top above the whole molecule's bound state, as it's given. No barrier was searched between that state and the gas or a path's start, so the desorption barrier is taken as the binding's size. A reaction's values are those of the site where its path was followed, and its product may lie lower at another. A table of the fastest reaction's rates takes each method's own fastest at each temperature. But on a layer each reaction's way in from the gas was followed too, and gives the top where it's the harder step. A layer's loss counts from the intact layer, with any co-reactant apart. It's that of one of the better-held molecules, so a weaker one may go sooner, and the last ones later. A method that has no value for it is given r²SCAN+rVV10's in the fates. Those and the uptakes are a freshly dosed layer's, before any co-reactant. A star marks what is bound to the surface, and ·H a molecule or ligand that has taken up a hydrogen.", "rates": {"about": "Rates are by transition-state theory, from each named method's energies on r²SCAN+rVV10's structures, with a value for each temperature. The spread is the range of the methods' logarithms. rev-vdW-DF2 and optB88-vdW are close kin, so their agreement shows little. Gases are ideal, with their translation, rigid rotation, symmetry number and spin. Calculated vibrations are r²SCAN+rVV10's harmonic ones, of the whole molecule and of the surface's light atoms that it engages. A small imaginary one counts as real, and any under 50 cm⁻¹ is raised to that. Estimated vibrations come from a rule of ours, which turns a gas's rigid motions into soft vibrations and is fitted to calculated ones, so their prefactors are only typical ones. On 919 calculated states, most of them outside that fit, it misses the free energy's thermal part by 12% on average (about 13-fold in a rate at 280 °C), and by far more with bulky ligands, so it's shifted to match a like calculated state where there is one. For a bulky precursor that is bonded or reacting on an insulator's layer, that shift instead comes from fits of ours to how tightly its structure is held, made on about 4,000 calculated states. With each face left out in turn, they miss those states' thermal part by 5% on average (about threefold in a rate at 250 °C). They're less sure in the most crowded states, and at a top that is no saddle. On a conductor's layer the same fits are used, and are less sure, since they were made on insulators. They're corrected there by half of their mean miss on the clean face, for that precursor or else for others. Every site is taken to cover 0.2 nm², to match the calculated one, to ignore its neighbours and to trap each molecule that strikes it while it's empty. Desorption follows from that by detailed balance. “At once” marks a constant over kT/h, about 10¹³ s⁻¹, where this theory fails and no spread is given. A reaction's rate is how fast an unreacted site is converted for good, if that were its only reaction. A product can fall back until its by-product leaves, or until a further step uses it up, which is assumed to take a second. Only the time that a site spends unreacted is counted, so a rate can exceed that step's. A layer's group that leaves as a molecule counts as lost only once it's in the gas. An H atom that splits off an arriving molecule on a metal is assumed not to return. The rate includes the wait for a molecule, so it can't exceed the collisions, and methods that all reach that limit may still differ on the barrier. Tunnelling, other conformers and a weakly bound molecule's free gliding are left out, so the spread isn't the whole error. These are single steps on an ideal face, and not rates of growth.", "celsius": [150, 250, 350], "pressures_Pa": {"inhibitor": 100, "co-reactant": 100}}, "surfaces": {"TiN(100)": {"is": "bare TiN(100)", "work_function_eV": {"r²SCAN+rVV10": 2.79}}, "Si₃N₄": {"is": "amorphous Si₃N₄ with 4.3 NH₂ and 4.3 NH per nm²", "note": "This is one patch of 1.2 nm² of one glass, whose sites differ from each other and from other patches'. Its top has tetrahedra that share an edge, which may be unusually reactive.", "slab's_band_edges_from_the_vacuum_eV": {"r²SCAN+rVV10": {"highest_filled": -4.53, "lowest_empty": -0.76}, "HSE06-D3(BJ)": {"highest_filled": -5.15, "lowest_empty": -0.75}}}}, "precursor_on_the_clean_surfaces": {"TiN(100)": {"cell": "1.16 nm², 104 atoms before the gas, 3×3 k-points and 540 eV", "whole_molecule": {"held_by": "2 bonds between its C and the face's Ti and 3 bonds between its O and the face's Ti", "shortest_distances_Å": {"its C to the face's Ti": 2.13, "its O to the face's Ti": 2.13}, "its_most_stretched_bond": "C–O, by 8%", "bader_charge_of_the_bound_molecule_e": -1.15, "binding_energy_eV": {"r²SCAN+rVV10": -1.53, "rev-vdW-DF2": -1.04, "optB88-vdW": -1.26, "spread": "0.49 eV (32%)"}, "vibrations": "calculated", "desorption": {"log10_prefactor_per_second_at_250_C": 19.3, "log10_rate_constant_per_second": {"r²SCAN+rVV10": [1.7, 5.1, 7.4], "rev-vdW-DF2": [7.6, 9.9, 11.4], "optB88-vdW": [5.0, 7.8, 9.6], "spread": [5.9, 4.0]}}}, "fastest_reaction_by_r²SCAN+rVV10_at_250_C": {"equation": "Ru(tmm)(CO)₃ → Ru(tmm)(CO)₂* + CO*", "doubts": ["Some of these results are doubtful; see the notes after them."], "sort": "scission of its Ru–CO bond", "lengths_at_its_top_Å": {"Ru–C, parting": 2.74}, "bader_charge_of_the_gas's_atoms_at_its_end_e": -1.15, "reaction_energy_eV": {"r²SCAN+rVV10": -1.75, "rev-vdW-DF2": -1.32, "optB88-vdW": -1.57, "spread": "0.43 eV (25%)"}, "vibrations": "calculated", "log10_prefactor_per_second_at_250_C": 13.1, "notes_on_the_results": {"doubts": ["By r²SCAN+rVV10 at 250 °C its product mostly falls back, so its rate rests on the assumed further step, and would be higher if that is quicker, as when its parts move apart on the metal or one of them desorbs.", "Its reaction energy is that of a lower form of the product, to which no way was calculated."]}}, "other_reactions": [{"equation": "Ru(tmm)(CO)₃ → RuC₇H₆O₃*, with new covalent bonds", "r²SCAN+rVV10": {"reaction_energy_eV": -1.32}, "notes_on_the_results": {"doubts": ["At 250 °C its product mostly falls back."]}}, {"equation": "Ru(tmm)(CO)₃ → C₇H₅O₃Ru* + H*, by C–H scission, with the H going to the face's N", "r²SCAN+rVV10": {"reaction_energy_eV": 0.11}, "notes_on_the_results": {"doubts": ["At 250 °C its product mostly falls back."]}}]}, "Si₃N₄": {"cell": "1.16 nm², 105 atoms before the gas, 1×1 k-points and 540 eV", "whole_molecule": {"held_by": "no bond or hydrogen bond, going by distances", "shortest_distances_Å": {"its H to the face's N": 2.42}, "bader_charge_of_the_bound_molecule_e": -0.03, "binding_energy_eV": {"r²SCAN+rVV10": -0.68, "rev-vdW-DF2": -0.58, "optB88-vdW": -0.78, "HSE06-D3(BJ)": -0.76, "ωB97M-V": -0.72, "spread": "0.20 eV (29%)"}, "vibrations": "calculated", "desorption": {"log10_prefactor_per_second_at_250_C": 17.0, "log10_rate_constant_per_second": {"r²SCAN+rVV10": [10.3, 11.6, 12.4], "rev-vdW-DF2": [11.5, 12.6, "at once"], "optB88-vdW": [9.1, 10.6, 11.7], "HSE06-D3(BJ)": [9.3, 10.8, 11.8], "ωB97M-V": [9.8, 12.1]}}}, "fastest_reaction_by_r²SCAN+rVV10_at_250_C": {"equation": "Ru(tmm)(CO)₃ → Ru(tmm)(CO)₂* + CO", "sort": "loss of its CO to the gas", "lengths_at_its_top_Å": {"Ru–C, parting": 2.59, "Ru–N, forming": 2.79}, "reaction_energy_with_the_by_product_in_the_gas_eV": {"r²SCAN+rVV10": 0.4, "rev-vdW-DF2": 0.5, "optB88-vdW": 0.27, "HSE06-D3(BJ)": 0.17, "ωB97M-V": 0.06, "spread": "0.44 eV (110%)"}, "desorption_barrier_of_the_by_product_eV": {"r²SCAN+rVV10": 0.23, "rev-vdW-DF2": 0.2, "optB88-vdW": 0.27, "HSE06-D3(BJ)": 0.23, "ωB97M-V": 0.22, "spread": "0.07 eV (30%)"}, "vibrations": "calculated", "log10_prefactor_per_second_at_250_C": 13.0}, "other_reactions": [{"equation": "N–H* + Ru(tmm)(CO)₃ → N–Ru(CO)₃(tmm·H)*", "doubts": ["Some of these results are doubtful; see the notes after them."], "r²SCAN+rVV10": {"reaction_energy_eV": -0.41}, "notes_on_the_results": {"doubts": ["At 250 °C its product mostly falls back.", "Its saddle is very loose, or another motion's.", "Its reaction energy is that of a lower form of the product, to which no way was calculated."]}}, {"equation": "Ru(tmm)(CO)₃ → RuC₇H₆O₃(NH₂)*, with what it took from the face in brackets", "r²SCAN+rVV10": {"reaction_energy_eV": -0.61}}]}}, "inhibitor_on_the_clean_surfaces": {"TiN(100)": {"whole_molecule": {"held_by": "2 bonds between its O and the face's Ti and 1 bond between its C and the face's Ti", "shortest_distances_Å": {"its O to the face's Ti": 2.01, "its C to the face's Ti": 2.3}, "its_most_stretched_bond": "C–O, by 14%", "bader_charge_of_the_bound_molecule_e": -1.24, "binding_energy_eV": {"r²SCAN+rVV10": -2.37, "rev-vdW-DF2": -1.81, "optB88-vdW": -2.16, "spread": "0.56 eV (24%)"}, "vibrations": "calculated", "desorption": {"log10_prefactor_per_second_at_250_C": 19.7, "log10_rate_constant_per_second": {"r²SCAN+rVV10": [-8.2, -2.8, 0.8], "rev-vdW-DF2": [-1.5, 2.6, 5.3], "optB88-vdW": [-5.7, -0.8, 2.5], "spread": [6.7, 5.4, 4.5]}}}, "fastest_reaction_by_r²SCAN+rVV10_at_250_C": {"equation": "Hthd → thd* + H*, by O–H scission, with the H going to the face's N", "doubts": ["Some of these results are doubtful; see the notes after them."], "sort": "scission of its O–H bond at the face's N", "lengths_at_its_top_Å": {"O–H, parting": 1.15, "H–N, forming": 1.41}, "bader_charge_of_the_gas's_atoms_at_its_end_e": -0.51, "reaction_energy_eV": {"r²SCAN+rVV10": -2.04, "rev-vdW-DF2": -1.64, "optB88-vdW": -1.94, "spread": "0.40 eV (20%)"}, "vibrations": "calculated", "log10_prefactor_per_second_at_250_C": 14.4, "notes_on_the_results": {"doubts": ["By r²SCAN+rVV10 at 250 °C its H could return within a second, so its rate holds only if that H is carried off."]}}, "other_reactions": [{"equation": "Hthd → C₁₁H₁₉O₂* + H*, by C–H scission, with the H going to the face's N", "r²SCAN+rVV10": {"reaction_energy_eV": -0.36}, "notes_on_the_results": {"doubts": ["At 250 °C its product mostly falls back."]}}]}, "Si₃N₄": {"cell": "2.33 nm², 210 atoms before the gas, 1×1 k-points and 540 eV", "whole_molecule": {"held_by": "1 hydrogen bond between its O and the face's H", "shortest_distances_Å": {"its O to the face's H": 2.29}, "bader_charge_of_the_bound_molecule_e": 0.0, "binding_energy_eV": {"r²SCAN+rVV10": -0.86, "rev-vdW-DF2": -0.73, "optB88-vdW": -1.03, "HSE06-D3(BJ)": -0.88, "ωB97M-V": -0.98, "spread": "0.30 eV (35%)"}, "vibrations": "calculated", "desorption": {"log10_prefactor_per_second_at_250_C": 18.0, "log10_rate_constant_per_second": {"r²SCAN+rVV10": [9.2, 10.9, 12.0], "rev-vdW-DF2": [10.8, 12.2, 13.1], "optB88-vdW": [7.2, 9.2, 10.6], "HSE06-D3(BJ)": [10.7, 11.8], "ωB97M-V": [7.7, 9.7, 11.0]}}}, "fastest_reaction_by_r²SCAN+rVV10_at_250_C": {"equation": "NH₂* + Hthd → thd* + NH₃", "doubts": ["Some of these results are doubtful; see the notes after them."], "sort": "condensation of its O–H with the face's N–H group", "lengths_at_its_top_Å": {"O–H, parting": 3.07, "H–N, forming": 1.05, "Si–O, forming": 2.1}, "reaction_energy_with_the_by_product_in_the_gas_eV": {"r²SCAN+rVV10": -0.44, "rev-vdW-DF2": -0.34, "optB88-vdW": -0.61, "HSE06-D3(BJ)": -0.54, "ωB97M-V": -0.63, "spread": "0.29 eV (66%)"}, "vibrations": "calculated", "log10_prefactor_per_second_at_250_C": 11.7, "notes_on_the_results": {"doubts": ["Its saddle is that of one stage of the reaction, and wasn't joined to the reactants and the product, so a higher one may lie on the way."]}}, "other_reactions": [{"equation": "Hthd → thd* + H*, by O–H scission, opening one of the face's Si–N bonds", "r²SCAN+rVV10": {"reaction_energy_eV": -0.59}, "notes_on_the_results": {"doubts": ["At 250 °C its product mostly falls back."]}}]}}, "inhibitor_layers": {"TiN(100)": {"form": "a layer of C₁₁H₁₉O₂ from Hthd, held by O–Ti bonds (Hthd → C₁₁H₁₉O₂* + ½ H₂)", "molecules_in_the_cell": 3, "molecules_per_nm2": 1.7, "height_Å": 5.9, "bonds_to_the_face": {"O–Ti": {"for_each_molecule": 2.0, "mean_Å": 1.97}}, "share_of_the_face_hidden_from_above": 0.86, "widest_opening_from_above_Å": 2.7, "widest_opening_with_one_missing_Å": 4.3, "energy_of_adding_the_first_eV": {"r²SCAN+rVV10": -2.57, "rev-vdW-DF2": -2.17, "optB88-vdW": -2.51, "spread": "0.40 eV (16%)"}, "loss_by_H₂": {"equation": "C₁₁H₁₉O₂* + H₂ → Hthd + H*", "doubts": ["Its top is the highest structure on the lowest way through all that DFT's search calculated, and may be no true saddle.", "Some of these results are doubtful; see the notes after them."], "note": "In r²SCAN+rVV10 its top is crossed far faster than this, and the rate is set by the escape of what leaves.", "reaction_energy_with_the_by_product_adsorbed_eV": {"r²SCAN+rVV10": 1.21, "rev-vdW-DF2": 1.29, "optB88-vdW": 1.33, "spread": "0.12 eV (10%)"}, "reaction_energy_with_the_by_product_in_the_gas_eV": {"r²SCAN+rVV10": 2.76, "rev-vdW-DF2": 2.46, "optB88-vdW": 2.97, "spread": "0.51 eV (18%)"}, "vibrations": "calculated and estimated", "log10_rate_per_molecule_per_second": {"r²SCAN+rVV10": [-23.2, -16.9, -12.6], "rev-vdW-DF2": [-19.7, -14.0, -10.2], "optB88-vdW": [-25.8, -18.9, -14.4], "spread": [6.1, 4.9, 4.2]}, "notes_on_the_results": {"doubts": ["An approximate top stands in for its transition state, so its rate is rough.", "Its top has no imaginary vibration among the atoms that were moved, so it's very flat, or needs more of the face to move."]}}}, "Si₃N₄": {"form": "a layer of C₁₁H₁₉O₂ from Hthd, held by O–Si bonds, in place of some of the face's NH₂ (Hthd + NH₂* → C₁₁H₁₉O₂* + NH₃)", "molecules_in_the_cell": 2, "molecules_per_nm2": 1.7, "height_Å": 5.0, "bonds_to_the_face": {"O–Si": {"for_each_molecule": 1.0, "mean_Å": 1.68}}, "hydrogen_bonds": {"the face's N–H to its O": {"for_each_molecule": 2.0, "mean_Å": 2.08}}, "share_of_the_face_hidden_from_above": 0.9, "widest_opening_from_above_Å": 1.4, "widest_opening_with_one_missing_Å": 5.1, "face's_protons_left_in_the_cell": {"N–H": 11}, "energy_of_adding_the_first_eV": {"r²SCAN+rVV10": -0.5, "rev-vdW-DF2": -0.41, "optB88-vdW": -0.69, "HSE06-D3(BJ)": -0.6, "ωB97M-V": -0.7, "spread": "0.29 eV (58%)"}, "loss_by_heat": {"equation": "C₁₁H₁₉O₂* + H* → Hthd", "doubts": ["Some of these results are doubtful; see the notes after them."], "reaction_energy_with_the_by_product_in_the_gas_eV": {"r²SCAN+rVV10": 3.96, "rev-vdW-DF2": 3.6, "optB88-vdW": 4.15, "HSE06-D3(BJ)": 4.0, "ωB97M-V": 4.27, "spread": "0.67 eV (17%)"}, "vibrations": "calculated", "log10_rate_per_molecule_per_second": {"r²SCAN+rVV10": [-26.9, -18.2, -12.3], "rev-vdW-DF2": [-22.7, -14.8, -9.4], "optB88-vdW": [-29.2, -20.0, -13.8], "HSE06-D3(BJ)": [-27.4, -18.5, -12.6], "ωB97M-V": [-30.6, -21.2, -14.8], "spread": [7.9, 6.4, 5.4]}, "notes_on_the_results": {"doubts": ["Its energy rises all the way to its products, with no transition state.", "On its path the molecule comes near its periodic image, so the values include that contact."]}}, "loss_by_H₂": {"equation": "C₁₁H₁₉O₂* + H₂ → Hthd + H*", "doubts": ["Some of these results are doubtful; see the notes after them."], "reaction_energy_with_the_by_product_in_the_gas_eV": {"r²SCAN+rVV10": 1.1, "rev-vdW-DF2": 0.99, "optB88-vdW": 1.49, "HSE06-D3(BJ)": 1.09, "ωB97M-V": 1.37, "spread": "0.50 eV (45%)"}, "vibrations": "calculated", "log10_rate_per_molecule_per_second": {"r²SCAN+rVV10": [-20.7, -16.2, -13.1], "rev-vdW-DF2": [-20.1, -15.7, -12.7], "optB88-vdW": [-21.0, -16.4, -13.3], "HSE06-D3(BJ)": [-20.7, -16.1, -13.0], "ωB97M-V": [-22.7, -17.8, -14.5], "spread": [2.6, 2.1, 1.8]}, "notes_on_the_results": {"doubts": ["On its path the molecule comes near its periodic image, so the values include that contact.", "This is of H₂'s binding. No bound state of the whole molecule was found."]}}, "notes_on_the_results": {"doubts": ["By r²SCAN+rVV10 this form wouldn't be taken up in 100 s at 100 Pa and then stay for a second, between 100 and 300 °C, so the layer may not form."]}}}, "precursor_on_a_full_layer": {"TiN(100)": {"not_searched": ["The clean face's reaction Ru(tmm)(CO)₃ → C₇H₅O₃Ru* + H*, by C–H scission, with the H going to the face's N wasn't searched here.", "The clean face's reaction Ru(tmm)(CO)₃ → RuC₇H₆O₃*, with new covalent bonds wasn't searched here."], "whole_molecule": {"held_by": "no bond or hydrogen bond, going by distances", "shortest_distances_Å": {"its H to an inhibitor's H": 2.22}, "height_of_its_Ru_above_the_undisturbed_layer's_highest_heavy_atom_Å": 1.4, "bader_charge_of_the_bound_molecule_e": -0.02, "binding_energy_eV": {"r²SCAN+rVV10": -0.51, "rev-vdW-DF2": -0.37, "optB88-vdW": -0.64, "spread": "0.27 eV (53%)"}, "vibrations": "estimated", "desorption": {"log10_rate_constant_per_second": {"r²SCAN+rVV10": [12.8, "at once", "at once"], "rev-vdW-DF2": ["at once", "at once", "at once"], "optB88-vdW": [12.5, "at once"]}}}}, "Si₃N₄": {"note": "These take the layer as given, though r²SCAN+rVV10 doesn't show it to stay at 150 or 250 or 350 °C.", "cell": "1.16 nm², with 163 atoms in the slab and its layer, 1×1 k-points and a cutoff of 540 eV", "not_searched": ["The clean face's reaction Ru(tmm)(CO)₃ → RuC₇H₆O₃(NH₂)*, with what it took from the face in brackets wasn't searched here."], "whole_molecule": {"held_by": "no bond or hydrogen bond, going by distances", "shortest_distances_Å": {"its H to an inhibitor's H": 2.26}, "height_of_its_Ru_above_the_undisturbed_layer's_highest_heavy_atom_Å": 2.1, "bader_charge_of_the_bound_molecule_e": -0.01, "binding_energy_eV": {"r²SCAN+rVV10": -0.52, "rev-vdW-DF2": -0.45, "optB88-vdW": -0.69, "HSE06-D3(BJ)": -0.51, "ωB97M-V": -0.59, "spread": "0.24 eV (46%)"}, "vibrations": "estimated", "desorption": {"log10_rate_constant_per_second": {"r²SCAN+rVV10": [12.6, "at once", "at once"], "rev-vdW-DF2": ["at once", "at once", "at once"], "optB88-vdW": [10.7, 12.0, 12.9], "HSE06-D3(BJ)": [12.8, "at once", "at once"], "ωB97M-V": [11.8, 12.9, "at once"]}}}, "fastest_reaction_by_r²SCAN+rVV10_at_250_C": {"equation": "[C₁₁H₁₉O₂]* + Ru(tmm)(CO)₃ → [C₁₁H₁₉O₂]Ru(tmm)(CO)₂* + CO, where the inhibitor's group is in square brackets", "doubts": ["Some of these results are doubtful; see the notes after them."], "sort": "an attack at a lone pair of the inhibitor's O", "lengths_at_its_top_Å": {"Ru–C, parting": 2.79, "Ru–O, forming": 2.73}, "reaction_energy_with_the_by_product_in_the_gas_eV": {"r²SCAN+rVV10": 1.62, "rev-vdW-DF2": 1.68, "optB88-vdW": 1.48, "HSE06-D3(BJ)": 1.65, "ωB97M-V": 1.36, "spread": "0.32 eV (20%)"}, "desorption_barrier_of_the_by_product_eV": "The products lie under 0.1 eV higher apart than where the path ended, which may be a strained state.", "vibrations": "estimated", "log10_prefactor_per_second_at_250_C": 13.3, "notes_on_the_results": {"doubts": ["Its saddle wasn't followed down to the reactants and the products."]}}}}, "precursor_on_a_layer_with_one_molecule_missing": {"TiN(100)": "Its search failed, or found no lasting reaction though the full layer's did, so no value is given.", "Si₃N₄": {"note": "These take the layer as given, though r²SCAN+rVV10 doesn't show it to stay at 150 or 250 or 350 °C.", "cell": "1.16 nm², with 134 atoms in the slab and its layer, 1×1 k-points and a cutoff of 540 eV", "not_searched": ["The clean face's reaction Ru(tmm)(CO)₃ → RuC₇H₆O₃(NH₂)*, with what it took from the face in brackets wasn't searched here."], "whole_molecule": {"held_by": "no bond or hydrogen bond, going by distances", "shortest_distances_Å": {"its H to an inhibitor's H": 2.13}, "height_of_its_Ru_above_the_undisturbed_layer's_highest_heavy_atom_Å": -1.0, "bader_charge_of_the_bound_molecule_e": -0.03, "binding_energy_eV": {"r²SCAN+rVV10": -0.77, "rev-vdW-DF2": -0.62, "optB88-vdW": -0.95, "HSE06-D3(BJ)": -0.79, "ωB97M-V": -0.89, "spread": "0.33 eV (43%)"}, "vibrations": "estimated", "desorption": {"log10_prefactor_per_second_at_250_C": 17.6, "log10_rate_constant_per_second": {"r²SCAN+rVV10": [9.7, 12.2], "rev-vdW-DF2": [11.4, 12.6, "at once"], "optB88-vdW": [7.5, 9.5, 10.7], "HSE06-D3(BJ)": [9.5, 11.0, 12.1], "ωB97M-V": [8.3, 10.1, 11.3]}}}, "fastest_reaction_by_r²SCAN+rVV10_at_250_C": {"equation": "Ru(tmm)(CO)₃ → Ru(tmm)(CO)₂* + CO", "sort": "loss of its CO to the gas", "lengths_at_its_top_Å": {"Ru–C, parting": 2.9, "Ru–N, forming": 2.89}, "reaction_energy_with_the_by_product_in_the_gas_eV": {"r²SCAN+rVV10": 0.84, "rev-vdW-DF2": 0.99, "optB88-vdW": 0.66, "HSE06-D3(BJ)": 0.72, "ωB97M-V": 0.42, "spread": "0.57 eV (68%)"}, "desorption_barrier_of_the_by_product_eV": {"r²SCAN+rVV10": 0.26, "rev-vdW-DF2": 0.24, "optB88-vdW": 0.34, "HSE06-D3(BJ)": 0.28, "ωB97M-V": 0.29, "spread": "0.10 eV (38%)"}, "vibrations": "estimated", "log10_prefactor_per_second_at_250_C": 13.0, "notes_on_the_results": {"doubts": ["The search met a form of the layer that lies 0.19 eV below the one that it was given, and its energies count from that."]}}, "other_reactions": [{"equation": "[C₁₁H₁₉O₂]* + Ru(tmm)(CO)₃ → [C₁₁H₁₉O₂]Ru(tmm)(CO)₂* + CO, where the inhibitor's group is in square brackets", "doubts": ["Its by-product was started where a simple model of dispersion holds it well, so it may bind more strongly elsewhere on the surface.", "Some of these results are doubtful; see the notes after them."], "r²SCAN+rVV10": {"reaction_energy_with_the_by_product_in_the_gas_eV": 1.24}, "notes_on_the_results": {"doubts": ["Its saddle wasn't followed down to the reactants and the products.", "The search met a form of the layer that lies 0.19 eV below the one that it was given, and its energies count from that."]}}], "notes_on_the_results": {"doubts": ["The search met a form of the layer that lies 0.19 eV below the one that it was given, and its energies count from that."]}}}, "comparison": {"about": "These are calculated steps on ideal slabs, and no forecast of whether or where a film grows, even where the methods agree. A rule that we built on such steps called 22 of 50 published cases of selective deposition rightly (44%), where always saying “no selectivity” gets 25. What follows comes from the same states as the rates above. The precursor's uptake is how often an empty site gains it for at least a second. Where the bound molecule stays that long, every collision is assumed to count, less any that a calculated saddle before that state turns back. Otherwise it's the collisions times the chance of its likeliest reaction that leaves its central atom there. It has a range where a product can fall back or carry that atom off, or where the whole molecule, if it ignored its neighbours, would fill most sites but leaves within a second, as the further step that uses that state up takes a second or no time. Where r²SCAN+rVV10 has a by-product leave within that second, its calculated exit is the further step, and gives no range. By our own criterion the inhibitor stays where a lone molecule takes the layer's form within 100 s at 100 Pa, and then can't return to the gas within a second. A form that loses an H to a metal, or an acidic one to a bare metallic nitride's N or a metal's adsorbed O (whose hop to the metal is assumed), stays instead unless it's over 0.2 eV uphill in free energy, with that H adsorbed or gone as H₂ at 0.1 Pa, and always where we lack the H's energy. The layer is then taken to be complete, unless heat removes one of its molecules, or takes one over the top of a scission on a metal (other than a β hydrogen's), within a second, which may only thin it, and the precursor then has no rate. Nor has it where a form that wouldn't last crosses such a top, or loses one of two fragments other than H, sooner than it returns to the gas. Otherwise, where no form stays the surface is taken to be clean, though a few molecules may still break there, and where only another form does, whose layer wasn't calculated, the precursor has no rate. A layer is full by our own cut-off on what a further molecule gains, and a missing molecule's site is as it was before the inhibitor came. Further bonds, cross-links and reactions of a molecule's leftover ligands are left out, and only a few sorts of loss were searched. A form that has given off a by-product is assumed not to return, though on a hydroxylated oxide it might, by taking a neighbouring OH's proton.", "the_inhibitor's_fate": {"TiN(100)": {"note": "These leave out its decomposition, which has no calculated rate.", "r²SCAN+rVV10": ["stays unless it decomposes", "stays unless it decomposes", "stays unless it decomposes"], "rev-vdW-DF2": ["stays unless it decomposes", "stays unless it decomposes", "stays unless it decomposes"], "optB88-vdW": ["stays unless it decomposes", "stays unless it decomposes", "stays unless it decomposes"]}, "Si₃N₄": {"r²SCAN+rVV10": ["reacts too slowly to stay", "reacts too slowly to stay", "reacts too slowly to stay"], "rev-vdW-DF2": ["reacts too slowly to stay", "reacts too slowly to stay", "reacts too slowly to stay"], "HSE06-D3(BJ)": ["reacts too slowly to stay", "reacts too slowly to stay", "reacts too slowly to stay"], "ωB97M-V": ["reacts too slowly to stay", "reacts too slowly to stay", "reacts too slowly to stay"]}}, "log10_of_the_precursor's_uptake_on_TiN(100)_over_that_on_Si₃N₄": {"without the inhibitor": {"r²SCAN+rVV10": ["9.8 to 14.6", "7.6 to 13.8", "4.3 to 12.1"], "rev-vdW-DF2": ["6.8 to 14.6", "3.6 to 12.0", "0.9 to 9.7"], "optB88-vdW": ["6.6 to 12.8", "3.6 to 11.2", "0.9 to 9.0"], "spread": [3.2, 4.0, 3.4]}}, "at_250_C": {"without the inhibitor": "By r²SCAN+rVV10, on TiN(100) the precursor is taken up by reacting (Ru(tmm)(CO)₃ → Ru(tmm)(CO)₂* + CO*), at about 10^3 s⁻¹, or at about 10^4 s⁻¹ if the product of another path (Ru(tmm)(CO)₃ → RuC₇H₆O₃*, with new covalent bonds), which can fall back, is used up at once. On Si₃N₄ the precursor is taken up by reacting (Ru(tmm)(CO)₃ → Ru(tmm)(CO)₂* + CO), at about 10^-10 s⁻¹, or at about 10^-5 s⁻¹ if the product of another path (N–H* + Ru(tmm)(CO)₃ → N–Ru(CO)₃(tmm·H)*), which can fall back, is used up at once. Its calculated uptake is at least tenfold faster on TiN(100) by all 3 methods."}}, "run_times": {"about": "Measured hours of all the calculations that this pair draws on, most of which other records share. A card is a GPU.", "programs": ["dft", "dft", "PET-MAD-S 1.6.0", "dft-python", "simple-dftd3 1.7"], "r²SCAN+rVV10": {"core_hours": 4778.76}, "rev-vdW-DF2": {"core_hours": 250.68}, "optB88-vdW": {"core_hours": 230.14}, "HSE06-D3(BJ)": {"core_hours": 68.89, "card_hours": 0.1}, "ωB97M-V": {"core_hours": 267.39, "card_hours": 0.23}, "searches, and other runs": {"core_hours": 1160.07, "card_hours": 0.35}}}